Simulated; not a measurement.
{"formula": "CaVOS2", "space_group": "C2/m", "property": "magnetic ground state among collinear orders", "method": {"name": "r²SCAN", "program": "dft", "known_error": "On metals of V to Ni other than oxides and halides in our tests, it told rightly whether a magnet has a net moment or is an antiferromagnet in 82 of 96, made strong magnets' net moments 14% too large on average, and gave moments to 13 of 22 that have no magnetic order. Its competing phases and elements may have used any of our builds. Put on one zero, their energies agreed within 0.13 meV per atom in nine of ten, but about one magnetic run in fifty ended in another state."}, "notes": ["The moments are spins alone, and a site's is that within a sphere whose radius is about 0.4 of its atom's shortest bond.", "A label such as V1 counts that element's sites, in the structure's order.", "The polarisation is averaged over about 0.1 eV.", "Moments that are too large can reverse the polarisation's sign, as they do in iron.", "In our tests r²SCAN made most magnetic metals' net moments too large, a few by over half. A weak moment can be several times too large, and even a large one may not be real.", "Without a U, r²SCAN can turn an insulating sulfide or selenide with moments into a metal, as r²SCAN did GaV₄S₈ in our tests, though most such metals had no gap in HSE06 either."], "caution": "Some of these results are doubtful; see the notes after them.", "structure": {"cell": {"a": 11.336, "b": 3.508, "c": 8.131, "beta": 90.75}, "sites": [["Ca", "4i", 0.2373, 0, 0.3032], ["V", "2a", 0, 0, 0], ["V", "2d", 0, 0.5, 0.5], ["O", "4i", 0.3479, 0, 0.5569], ["S", "4i", 0.0494, 0, 0.7068], ["S", "4i", 0.3615, 0, 0.9594]], "relaxed_in": "r²SCAN", "starting_structure": "a calculated one, made by putting other elements into a structure from the Materials Project or the Crystallography Open Database and relaxing it with the learned potential PET-OMat"}, "values": {"magnetic_order": "ferrimagnetic", "kind_of_order_is_decided_in_this_method": false, "net_moment_μB_per_formula_unit": 0.52, "magnetisation_T": 0.075, "site_moments_μB": {"V1": 1.13, "V2": [0.71, -0.68], "O": [0.04, -0.04], "S2": -0.1}, "spin_polarisation_at_fermi_level_percent": 73, "list_of_orders": [{"order": "the ground state's order (spins opposed in none of the V1–V1 pairs at 3.51 Å, all of the V2–V2 pairs at 3.51 Å, half of the V1–V2 pairs at 4.43 Å and none of the V1–V1 pairs at 5.92 Å)", "energy_meV_per_magnetic_atom": -12.2}, {"order": "parallel spins", "energy_meV_per_magnetic_atom": 0}, {"order": "spins opposed in none of the V1–V1 pairs at 3.51 Å, none of the V2–V2 pairs at 3.51 Å, none of the V1–V2 pairs at 4.43 Å and all of the V1–V1 pairs at 5.92 Å", "energy_meV_per_magnetic_atom": 5.0}, {"order": "spins opposed in all of the V1–V1 pairs at 3.51 Å, all of the V2–V2 pairs at 3.51 Å, half of the V1–V2 pairs at 4.43 Å and all of the V1–V1 pairs at 5.92 Å", "energy_meV_per_magnetic_atom": 5.4}]}, "ground_state": {"method": "r²SCAN", "program": "dft", "energy_above_hull_meV_per_atom": 77}, "notes_on_the_results": {"notes": ["By their coarse meshes of k-points, the list's energies can be several meV off.", "The magnetic order is undecided, since the spins alternate along one site's chains and are parallel along the other's, and no run tried that with the parallel chains opposed to each other, which would cancel the net moment. The values are for the one that ends lowest. Spins are opposed in all of the V2–V2 pairs at 3.51 Å and in half of the V1–V2 pairs at 4.43 Å.", "This is the lowest state found from 23 collinear starts. The list's distances and energies, per V, are from rougher runs with fewer k-points, on one structure close to the final one. With the two compared states relaxed and with the full k-points, this state lies 10.4 meV per V below parallel spins. The list leaves out further states.", "Parallel spins end 8.3 meV per V lower from a later start than from their first one, which may come from another structure, other moments or another filling of the orbitals.", "In its magnetic order, a distortion strains the crystal by up to 0.4% and shifts atoms by up to 0.04 Å, which is averaged out in the structure that is given. Before that averaging, V1 has 6 S (2 at 2.34, 2 at 2.41 and 2 at 2.46 Å).", "It isn't a half-metal: the minority spin has a gap of 0.54 eV, but the Fermi level lies 0.15 eV below it."]}}